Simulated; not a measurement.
{"series": "A molecule breaks one of a surface atom's bonds (the etchant: HCl; the proton's relay: none; the surface: Ge(100)-(2×1), with one F on each dimer atom; the site: 1; the atom's end groups at first: F; the kind of bond: one to the solid; the earlier steps' gas: F₂)", "what_changes": "the number of earlier steps on that atom", "about": "These values are gathered from the members' own records, and the series may have further members that aren't given here. A pair of members is compared in the methods that have both. The methods disagree on it if two put it in opposite orders, each by more than any stated margin, and it's otherwise too close to tell if one is within that margin. Signs are counted likewise. A percentage is null where the mean size is within the margin. Agreement between methods doesn't show that they're right.", "quantities": [{"quantity": "the barrier from the lowest earlier minimum on the surface to the saddle, in eV", "methods_and_checks": ["Plane-wave PAW DFT on slabs in VASP 6.6.1, with no zero-point terms. A learned potential proposed the structures, r²SCAN+rVV10 converged them, and any other method is a single point on those. Where 17 saddles from the same search were set against experiments, mostly for small molecules on silicon and metals, r²SCAN+rVV10's energy from the gas was off by 0.38 eV on average (70% of their mean size), and too low in 16. Against seven measured activation energies of eliminations from silanes, halodisilanes and germanes in the gas, r²SCAN+rVV10 with zero-point terms was off by 0.18 eV on average (8%), and missed our mark on the changes between like reactions (0.28 eV off, or about 100% of their mean size). On those molecules ωB97M-V (7%) and CCSD(T) (5%) met our marks. The highest step of one atom's removal didn't predict the measured activation energies of eight whole etches of Si and SiO₂, and missed our mark. Three of those, all by halogens or their atoms, had a stage for which no path to a stable product was found, and the other five were off by 0.8 eV on average (about 80%). These checks, and any counts of repeated searches, are from calculations in our DFT code, another code. The quickest 26 of 28 steps that were searched afresh in both codes had the same sort of outcome, though in one a search found only a part of the path. Their r²SCAN+rVV10 barriers and other energies differed by a mean 0.018 eV (under 2%), and by at most 0.05 eV but for two reaction energies (0.13 and 0.28 eV), whose searches probably found different products. The other 2 weren't compared. RPBE has no dispersion term, so can put a state that dispersion binds, as it does a large adsorbed molecule, far too high. The methods' agreement is therefore also counted without it. A value “on a cluster” is a hybrid's on the slab, corrected to the named method on a cluster that is cut from it, and so isn't independent of that hybrid's."], "members": [{"member": "0, (*Ge)₂(*GeF)GeF, bond to *GeF (a dimer bond)", "r²SCAN+rVV10": 1.16, "HSE06-D3(BJ)": 1.22, "rev-vdW-DF2": 0.96, "RPBE": 0.98, "ωB97M-V on a cluster": 1.32}, {"member": "1, (*Ge)₂GeF₂, bond to *Ge (a back bond)", "r²SCAN+rVV10": 1.59, "HSE06-D3(BJ)": 1.75, "rev-vdW-DF2": 1.45, "RPBE": 1.52, "ωB97M-V on a cluster": 2.01}, {"member": "2, (*Ge)GeF₃, bond to *Ge (a back bond)", "note": "Other bonds changed too, so its value isn't this step's. Earlier steps left its group in a pit, and the value includes the relief of any strain there."}], "agreement": {"margin": 0.03, "all methods but RPBE and ωB97M-V on a cluster": {"on_each_member's_sign": {"agree": 2, "disagree": 0}, "on_each_pair's_order": {"agree": 1, "disagree": 0}}, "all methods": {"on_each_member's_sign": {"agree": 2, "disagree": 0}, "on_each_pair's_order": {"agree": 1, "disagree": 0}}, "HSE06-D3(BJ) against r²SCAN+rVV10": {"on_each_member's_sign": {"agree": 2, "disagree": 0}, "on_each_pair's_order": {"agree": 1, "disagree": 0}, "mean_difference": 0.11, "mean_absolute_difference_as_percent_of_the_mean_size": 8.0, "mean_absolute_difference_in_changes_between_members_as_percent_of_their_mean_size": 23.3}, "rev-vdW-DF2 against r²SCAN+rVV10": {"on_each_member's_sign": {"agree": 2, "disagree": 0}, "on_each_pair's_order": {"agree": 1, "disagree": 0}, "mean_difference": -0.17, "mean_absolute_difference_as_percent_of_the_mean_size": 12.4, "mean_absolute_difference_in_changes_between_members_as_percent_of_their_mean_size": 14.0}, "RPBE against r²SCAN+rVV10": {"on_each_member's_sign": {"agree": 2, "disagree": 0}, "on_each_pair's_order": {"agree": 1, "disagree": 0}, "mean_difference": -0.125, "mean_absolute_difference_as_percent_of_the_mean_size": 9.1, "mean_absolute_difference_in_changes_between_members_as_percent_of_their_mean_size": 25.6}, "ωB97M-V on a cluster against r²SCAN+rVV10": {"on_each_member's_sign": {"agree": 2, "disagree": 0}, "on_each_pair's_order": {"agree": 1, "disagree": 0}, "mean_difference": 0.29, "mean_absolute_difference_as_percent_of_the_mean_size": 21.1, "mean_absolute_difference_in_changes_between_members_as_percent_of_their_mean_size": 60.5}}}, {"quantity": "the largest rise on the whole way from the reactants to the products, any desorption included, in eV", "methods_and_checks": ["Plane-wave PAW DFT on slabs in VASP 6.6.1, with no zero-point terms. A learned potential proposed the structures, r²SCAN+rVV10 converged them, and any other method is a single point on those. Where 17 saddles from the same search were set against experiments, mostly for small molecules on silicon and metals, r²SCAN+rVV10's energy from the gas was off by 0.38 eV on average (70% of their mean size), and too low in 16. Against seven measured activation energies of eliminations from silanes, halodisilanes and germanes in the gas, r²SCAN+rVV10 with zero-point terms was off by 0.18 eV on average (8%), and missed our mark on the changes between like reactions (0.28 eV off, or about 100% of their mean size). On those molecules ωB97M-V (7%) and CCSD(T) (5%) met our marks. The highest step of one atom's removal didn't predict the measured activation energies of eight whole etches of Si and SiO₂, and missed our mark. Three of those, all by halogens or their atoms, had a stage for which no path to a stable product was found, and the other five were off by 0.8 eV on average (about 80%). These checks, and any counts of repeated searches, are from calculations in our DFT code, another code. The quickest 26 of 28 steps that were searched afresh in both codes had the same sort of outcome, though in one a search found only a part of the path. Their r²SCAN+rVV10 barriers and other energies differed by a mean 0.018 eV (under 2%), and by at most 0.05 eV but for two reaction energies (0.13 and 0.28 eV), whose searches probably found different products. The other 2 weren't compared. RPBE has no dispersion term, so can put a state that dispersion binds, as it does a large adsorbed molecule, far too high. The methods' agreement is therefore also counted without it. A value “on a cluster” is a hybrid's on the slab, corrected to the named method on a cluster that is cut from it, and so isn't independent of that hybrid's."], "members": [{"member": "0, (*Ge)₂(*GeF)GeF, bond to *GeF (a dimer bond)", "r²SCAN+rVV10": 1.16, "HSE06-D3(BJ)": 1.22, "rev-vdW-DF2": 0.96, "RPBE": 1.18, "ωB97M-V on a cluster": 1.32}, {"member": "1, (*Ge)₂GeF₂, bond to *Ge (a back bond)", "r²SCAN+rVV10": 1.59, "HSE06-D3(BJ)": 1.75, "rev-vdW-DF2": 1.45, "RPBE": 1.81, "ωB97M-V on a cluster": 2.01}, {"member": "2, (*Ge)GeF₃, bond to *Ge (a back bond)", "note": "Other bonds changed too, so its value isn't this step's. Earlier steps left its group in a pit, and the value includes the relief of any strain there."}], "agreement": {"margin": 0.03, "all methods but RPBE and ωB97M-V on a cluster": {"on_each_member's_sign": {"agree": 2, "disagree": 0}, "on_each_pair's_order": {"agree": 1, "disagree": 0}}, "all methods": {"on_each_member's_sign": {"agree": 2, "disagree": 0}, "on_each_pair's_order": {"agree": 1, "disagree": 0}}, "HSE06-D3(BJ) against r²SCAN+rVV10": {"on_each_member's_sign": {"agree": 2, "disagree": 0}, "on_each_pair's_order": {"agree": 1, "disagree": 0}, "mean_difference": 0.11, "mean_absolute_difference_as_percent_of_the_mean_size": 8.0, "mean_absolute_difference_in_changes_between_members_as_percent_of_their_mean_size": 23.3}, "rev-vdW-DF2 against r²SCAN+rVV10": {"on_each_member's_sign": {"agree": 2, "disagree": 0}, "on_each_pair's_order": {"agree": 1, "disagree": 0}, "mean_difference": -0.17, "mean_absolute_difference_as_percent_of_the_mean_size": 12.4, "mean_absolute_difference_in_changes_between_members_as_percent_of_their_mean_size": 14.0}, "RPBE against r²SCAN+rVV10": {"on_each_member's_sign": {"agree": 2, "disagree": 0}, "on_each_pair's_order": {"agree": 1, "disagree": 0}, "mean_difference": 0.12, "mean_absolute_difference_as_percent_of_the_mean_size": 8.7, "mean_absolute_difference_in_changes_between_members_as_percent_of_their_mean_size": 46.5}, "ωB97M-V on a cluster against r²SCAN+rVV10": {"on_each_member's_sign": {"agree": 2, "disagree": 0}, "on_each_pair's_order": {"agree": 1, "disagree": 0}, "mean_difference": 0.29, "mean_absolute_difference_as_percent_of_the_mean_size": 21.1, "mean_absolute_difference_in_changes_between_members_as_percent_of_their_mean_size": 60.5}}}, {"quantity": "the saddle's energy from the gas, in eV", "methods_and_checks": ["Plane-wave PAW DFT on slabs in VASP 6.6.1, with no zero-point terms. A learned potential proposed the structures, r²SCAN+rVV10 converged them, and any other method is a single point on those. Where 17 saddles from the same search were set against experiments, mostly for small molecules on silicon and metals, r²SCAN+rVV10's energy from the gas was off by 0.38 eV on average (70% of their mean size), and too low in 16. Against seven measured activation energies of eliminations from silanes, halodisilanes and germanes in the gas, r²SCAN+rVV10 with zero-point terms was off by 0.18 eV on average (8%), and missed our mark on the changes between like reactions (0.28 eV off, or about 100% of their mean size). On those molecules ωB97M-V (7%) and CCSD(T) (5%) met our marks. The highest step of one atom's removal didn't predict the measured activation energies of eight whole etches of Si and SiO₂, and missed our mark. Three of those, all by halogens or their atoms, had a stage for which no path to a stable product was found, and the other five were off by 0.8 eV on average (about 80%). These checks, and any counts of repeated searches, are from calculations in our DFT code, another code. The quickest 26 of 28 steps that were searched afresh in both codes had the same sort of outcome, though in one a search found only a part of the path. Their r²SCAN+rVV10 barriers and other energies differed by a mean 0.018 eV (under 2%), and by at most 0.05 eV but for two reaction energies (0.13 and 0.28 eV), whose searches probably found different products. The other 2 weren't compared. RPBE has no dispersion term, so can put a state that dispersion binds, as it does a large adsorbed molecule, far too high. The methods' agreement is therefore also counted without it. A value “on a cluster” is a hybrid's on the slab, corrected to the named method on a cluster that is cut from it, and so isn't independent of that hybrid's."], "members": [{"member": "0, (*Ge)₂(*GeF)GeF, bond to *GeF (a dimer bond)", "r²SCAN+rVV10": 0.76, "HSE06-D3(BJ)": 0.86, "rev-vdW-DF2": 0.62, "RPBE": 1.18, "ωB97M-V on a cluster": 0.96}, {"member": "1, (*Ge)₂GeF₂, bond to *Ge (a back bond)", "r²SCAN+rVV10": 1.23, "HSE06-D3(BJ)": 1.46, "rev-vdW-DF2": 1.19, "RPBE": 1.81, "ωB97M-V on a cluster": 1.71}, {"member": "2, (*Ge)GeF₃, bond to *Ge (a back bond)", "note": "Other bonds changed too, so its value isn't this step's. Earlier steps left its group in a pit, and the value includes the relief of any strain there."}], "agreement": {"margin": 0.03, "all methods but RPBE and ωB97M-V on a cluster": {"on_each_member's_sign": {"agree": 2, "disagree": 0}, "on_each_pair's_order": {"agree": 1, "disagree": 0}}, "all methods": {"on_each_member's_sign": {"agree": 2, "disagree": 0}, "on_each_pair's_order": {"agree": 1, "disagree": 0}}, "HSE06-D3(BJ) against r²SCAN+rVV10": {"on_each_member's_sign": {"agree": 2, "disagree": 0}, "on_each_pair's_order": {"agree": 1, "disagree": 0}, "mean_difference": 0.165, "mean_absolute_difference_as_percent_of_the_mean_size": 16.6, "mean_absolute_difference_in_changes_between_members_as_percent_of_their_mean_size": 27.7}, "rev-vdW-DF2 against r²SCAN+rVV10": {"on_each_member's_sign": {"agree": 2, "disagree": 0}, "on_each_pair's_order": {"agree": 1, "disagree": 0}, "mean_difference": -0.09, "mean_absolute_difference_as_percent_of_the_mean_size": 9.0, "mean_absolute_difference_in_changes_between_members_as_percent_of_their_mean_size": 21.3}, "RPBE against r²SCAN+rVV10": {"on_each_member's_sign": {"agree": 2, "disagree": 0}, "on_each_pair's_order": {"agree": 1, "disagree": 0}, "mean_difference": 0.5, "mean_absolute_difference_as_percent_of_the_mean_size": 50.3, "mean_absolute_difference_in_changes_between_members_as_percent_of_their_mean_size": 34.0}, "ωB97M-V on a cluster against r²SCAN+rVV10": {"on_each_member's_sign": {"agree": 2, "disagree": 0}, "on_each_pair's_order": {"agree": 1, "disagree": 0}, "mean_difference": 0.34, "mean_absolute_difference_as_percent_of_the_mean_size": 34.2, "mean_absolute_difference_in_changes_between_members_as_percent_of_their_mean_size": 59.6}}}, {"quantity": "the adsorption energy, in eV", "methods_and_checks": ["Plane-wave PAW DFT on slabs in VASP 6.6.1, with no zero-point terms. A learned potential proposed the structures, r²SCAN+rVV10 converged them, and any other method is a single point on those. Where 17 saddles from the same search were set against experiments, mostly for small molecules on silicon and metals, r²SCAN+rVV10's energy from the gas was off by 0.38 eV on average (70% of their mean size), and too low in 16. Against seven measured activation energies of eliminations from silanes, halodisilanes and germanes in the gas, r²SCAN+rVV10 with zero-point terms was off by 0.18 eV on average (8%), and missed our mark on the changes between like reactions (0.28 eV off, or about 100% of their mean size). On those molecules ωB97M-V (7%) and CCSD(T) (5%) met our marks. The highest step of one atom's removal didn't predict the measured activation energies of eight whole etches of Si and SiO₂, and missed our mark. Three of those, all by halogens or their atoms, had a stage for which no path to a stable product was found, and the other five were off by 0.8 eV on average (about 80%). These checks, and any counts of repeated searches, are from calculations in our DFT code, another code. The quickest 26 of 28 steps that were searched afresh in both codes had the same sort of outcome, though in one a search found only a part of the path. Their r²SCAN+rVV10 barriers and other energies differed by a mean 0.018 eV (under 2%), and by at most 0.05 eV but for two reaction energies (0.13 and 0.28 eV), whose searches probably found different products. The other 2 weren't compared. RPBE has no dispersion term, so can put a state that dispersion binds, as it does a large adsorbed molecule, far too high. The methods' agreement is therefore also counted without it. A value “on a cluster” is a hybrid's on the slab, corrected to the named method on a cluster that is cut from it, and so isn't independent of that hybrid's."], "members": [{"member": "0, (*Ge)₂(*GeF)GeF, bond to *GeF (a dimer bond)", "r²SCAN+rVV10": -0.4, "HSE06-D3(BJ)": -0.36, "rev-vdW-DF2": -0.34, "RPBE": 0.21, "ωB97M-V on a cluster": -0.36}, {"member": "1, (*Ge)₂GeF₂, bond to *Ge (a back bond)", "r²SCAN+rVV10": -0.36, "HSE06-D3(BJ)": -0.29, "rev-vdW-DF2": -0.27, "RPBE": 0.29, "ωB97M-V on a cluster": -0.31}, {"member": "2, (*Ge)GeF₃, bond to *Ge (a back bond)", "note": "Its own record lists a doubt. Earlier steps left its group in a pit, and the value includes the relief of any strain there.", "r²SCAN+rVV10": -0.41, "HSE06-D3(BJ)": -0.34, "rev-vdW-DF2": -0.36, "RPBE": 0.23, "ωB97M-V on a cluster": -0.34}], "agreement": {"margin": 0.03, "all methods but RPBE and ωB97M-V on a cluster": {"on_each_member's_sign": {"agree": 3, "disagree": 0}, "on_each_pair's_order": {"agree": 2, "disagree": 0, "too_close_to_tell": 1}}, "all methods": {"on_each_member's_sign": {"agree": 0, "disagree": 3}, "on_each_pair's_order": {"agree": 1, "disagree": 0, "too_close_to_tell": 2}}, "HSE06-D3(BJ) against r²SCAN+rVV10": {"on_each_member's_sign": {"agree": 3, "disagree": 0}, "on_each_pair's_order": {"agree": 2, "disagree": 0, "too_close_to_tell": 1}, "mean_difference": 0.06, "mean_absolute_difference_as_percent_of_the_mean_size": 15.4, "mean_absolute_difference_in_changes_between_members_as_percent_of_their_mean_size": 60.0}, "rev-vdW-DF2 against r²SCAN+rVV10": {"on_each_member's_sign": {"agree": 3, "disagree": 0}, "on_each_pair's_order": {"agree": 2, "disagree": 0, "too_close_to_tell": 1}, "mean_difference": 0.0667, "mean_absolute_difference_as_percent_of_the_mean_size": 17.1, "mean_absolute_difference_in_changes_between_members_as_percent_of_their_mean_size": 80.0}, "RPBE against r²SCAN+rVV10": {"on_each_member's_sign": {"agree": 0, "disagree": 3}, "on_each_pair's_order": {"agree": 2, "disagree": 0, "too_close_to_tell": 1}, "mean_difference": 0.633, "mean_absolute_difference_as_percent_of_the_mean_size": 162.4, "mean_absolute_difference_in_changes_between_members_as_percent_of_their_mean_size": 80.0}, "ωB97M-V on a cluster against r²SCAN+rVV10": {"on_each_member's_sign": {"agree": 3, "disagree": 0}, "on_each_pair's_order": {"agree": 1, "disagree": 0, "too_close_to_tell": 2}, "mean_difference": 0.0533, "mean_absolute_difference_as_percent_of_the_mean_size": 13.7, "mean_absolute_difference_in_changes_between_members_as_percent_of_their_mean_size": 60.0}}}, {"quantity": "the reaction energy, in eV", "methods_and_checks": ["Plane-wave PAW DFT on slabs in VASP 6.6.1, with no zero-point terms. A learned potential proposed the structures, r²SCAN+rVV10 converged them, and any other method is a single point on those. Where 17 saddles from the same search were set against experiments, mostly for small molecules on silicon and metals, r²SCAN+rVV10's energy from the gas was off by 0.38 eV on average (70% of their mean size), and too low in 16. Against seven measured activation energies of eliminations from silanes, halodisilanes and germanes in the gas, r²SCAN+rVV10 with zero-point terms was off by 0.18 eV on average (8%), and missed our mark on the changes between like reactions (0.28 eV off, or about 100% of their mean size). On those molecules ωB97M-V (7%) and CCSD(T) (5%) met our marks. The highest step of one atom's removal didn't predict the measured activation energies of eight whole etches of Si and SiO₂, and missed our mark. Three of those, all by halogens or their atoms, had a stage for which no path to a stable product was found, and the other five were off by 0.8 eV on average (about 80%). These checks, and any counts of repeated searches, are from calculations in our DFT code, another code. The quickest 26 of 28 steps that were searched afresh in both codes had the same sort of outcome, though in one a search found only a part of the path. Their r²SCAN+rVV10 barriers and other energies differed by a mean 0.018 eV (under 2%), and by at most 0.05 eV but for two reaction energies (0.13 and 0.28 eV), whose searches probably found different products. The other 2 weren't compared. RPBE has no dispersion term, so can put a state that dispersion binds, as it does a large adsorbed molecule, far too high. The methods' agreement is therefore also counted without it. A value “on a cluster” is a hybrid's on the slab, corrected to the named method on a cluster that is cut from it, and so isn't independent of that hybrid's."], "members": [{"member": "0, (*Ge)₂(*GeF)GeF, bond to *GeF (a dimer bond)", "note": "It's to the lowest product found. The path's own is -1.10 eV in r²SCAN+rVV10. ", "r²SCAN+rVV10": -1.22, "HSE06-D3(BJ)": -1.07, "rev-vdW-DF2": -1.04, "RPBE": -0.29}, {"member": "1, (*Ge)₂GeF₂, bond to *Ge (a back bond)", "r²SCAN+rVV10": -0.21, "HSE06-D3(BJ)": -0.05, "rev-vdW-DF2": -0.06, "RPBE": 0.49, "ωB97M-V on a cluster": -0.12}, {"member": "2, (*Ge)GeF₃, bond to *Ge (a back bond)", "note": "Its own record lists a doubt. Earlier steps left its group in a pit, and the value includes the relief of any strain there. It's to the lowest product found.", "r²SCAN+rVV10": 0.3, "HSE06-D3(BJ)": 0.11, "rev-vdW-DF2": 0.24, "RPBE": -0.69}], "agreement": {"margin": 0.03, "all methods but RPBE and ωB97M-V on a cluster": {"on_each_member's_sign": {"agree": 3, "disagree": 0}, "on_each_pair's_order": {"agree": 3, "disagree": 0}}, "all methods": {"on_each_member's_sign": {"agree": 1, "disagree": 2}, "on_each_pair's_order": {"agree": 1, "disagree": 2}}, "HSE06-D3(BJ) against r²SCAN+rVV10": {"on_each_member's_sign": {"agree": 3, "disagree": 0}, "on_each_pair's_order": {"agree": 3, "disagree": 0}, "mean_difference": 0.04, "mean_absolute_difference_as_percent_of_the_mean_size": 28.9, "mean_absolute_difference_in_changes_between_members_as_percent_of_their_mean_size": 23.0}, "rev-vdW-DF2 against r²SCAN+rVV10": {"on_each_member's_sign": {"agree": 3, "disagree": 0}, "on_each_pair's_order": {"agree": 3, "disagree": 0}, "mean_difference": 0.09, "mean_absolute_difference_as_percent_of_the_mean_size": 22.5, "mean_absolute_difference_in_changes_between_members_as_percent_of_their_mean_size": 15.8}, "RPBE against r²SCAN+rVV10": {"on_each_member's_sign": {"agree": 1, "disagree": 2}, "on_each_pair's_order": {"agree": 1, "disagree": 2}, "mean_difference": 0.213, "mean_absolute_difference_as_percent_of_the_mean_size": 151.4, "mean_absolute_difference_in_changes_between_members_as_percent_of_their_mean_size": 126.3}}}]}